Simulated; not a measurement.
{"formula": "Cu2InGaO4", "space_group": "P-3m1", "property": "point defect", "of": {"defect": "F on O's site", "site": ["O", "2d", "1/3", "2/3", 0.4177]}, "method": {"name": "r²SCAN supercell at one k-point, searched from several starting structures in PBEsol, corrected for its size, and set against HSE06's band edges", "program": "VASP 6.6.1, with our DFT code for the band edges and the permittivity, and pydefect 0.10.1 for the correction"}, "notes": ["Charges from +1 to −1 were calculated, in a supercell of 96 atoms whose images lie 10.9 Å apart. There, at one mean-value k-point, away from Γ, VASP relaxed eleven defect structures with PBEsol, and then, with r²SCAN, the best at each charge that the defect held. A relaxation stops, often at its first step in the second functional, once it is predicted to gain under 4 meV more in the first or 8 meV in the second, and that gain is counted. One that runs out of steps may have up to 50 meV left. The size correction (after Kumagai and Oba) uses a static permittivity of 6.7 to 11.0 by axis. Of two sites it is on the one that is lowest at a charge of +1, by 0.13 eV in PBEsol. Its other charges were started only there, and on another site its levels may differ.", "Only the nearest neighbours are listed, so longer bonds may be left out.", "The remaining notes are on the crystal's structure and ground state.", "r²SCAN binds monovalent Cu in oxides too weakly against divalent Cu and the metal, by about 0.1 eV for each Cu atom in our test against measurement. So it makes Cu₂O unstable against CuO and Cu, though the real one is stable.", "r²SCAN puts Cu's and Ag's filled d levels too high, so such a compound's gap is typically 0.8 to 1.5 eV too narrow, and can close."], "caution": "Some of these results are doubtful; see the notes after them.", "structure": {"cell": {"a": 3.132, "c": 11.548}, "sites": [["Cu", "2d", "1/3", "2/3", 0.2584], ["In", "1a", 0, 0, 0], ["Ga", "1b", 0, 0, 0.5], ["O", "2d", "1/3", "2/3", 0.0992], ["O", "2d", "1/3", "2/3", 0.4177]], "relaxed_in": "r²SCAN", "starting_structure": "a calculated one from the Open Quantum Materials Database"}, "values": {"host_band_gap_eV": 1.86, "stable_charges": [1, 0], "transition_levels": [{"charges": "+1/0", "above_valence_band_eV": 1.79, "below_conduction_band_eV": 0.08, "kind": "shallow donor"}], "formation_energy_with_fermi_level_at_valence_band_top_eV": {"+1": 0.29, "0": 2.08}, "formation_energy_with_fermi_level_in_mid_gap_eV": 1.22, "growth_for_these_energies": {"favours_the_defect": "most", "chemical_potentials_from_elements_at_0_K_eV": {"F": -3.06, "O": -1.54}, "in_equilibrium_with": ["the phases into which the crystal would decompose, in its place", "elemental Cu", "solid CuO from the Materials Project", "solid In₂O₃ from the Materials Project", "solid InOF from the Materials Project"]}}, "ground_state": {"method": "r²SCAN", "program": "our DFT code", "energy_above_hull_meV_per_atom": 66, "magnetic_order": "none"}, "notes_on_the_results": {"notes": ["Aligned by the mean electrostatic potential, HSE06's valence-band top lies 0.80 eV below r²SCAN's, and its conduction-band bottom 0.24 eV above r²SCAN's, whose gap is 0.83 eV with the supercell's settings. Unless it is said below, a deep level stays put while those edges move, so its depth changes by that edge's shift.", "The level (+1/0) is shallow: no deeper state of its electron was found by a search that began in PBEsol, and a hydrogen-like model with a calculated band mass of 0.48 free-electron masses binds it by roughly 0.075 eV.", "At a charge of +1, it has 1 Cu at 1.87 Å and 3 Ga at 2.24 Å, where O had 1 Cu at 1.84 Å and 3 Ga at 2.04 Å.", "These energies put the crystal 66 meV per atom above its competing phases of other formulas, so it is taken as level with them, which narrows the chemical potentials' range or fixes them.", "At a charge of −1 the extra electrons spread widely from each of the search's usual starting structures that settled in PBEsol, whose conduction band lies too low. So four distorted starting structures were relaxed again at a k-point where that band lies 0.85 eV higher. None gave a settled structure with those electrons localised in the gap. A DX centre isn't ruled out.", "F₂ and O₂ are taken as no richer than at 1000 K and 1 bar, and all else is at 0 K. No growth is in equilibrium with so unstable a crystal. Its own atoms' chemical potentials are on average 0.07 eV higher than those that are used, and one element's may be many times that, which would shift the formation energies, but not the levels."], "on_the_method": {"known_error": "Twenty donors' levels were 0.15 eV from measured ones on average, but the seven deeper than 0.1 eV were 0.4 off and the worst 1.4; formation energies were 0.5 eV off for Schottky and Frenkel pairs, nearly all in halides, and a like calculation of neutral oxygen vacancies was 0.8 eV off."}}, "run_times": {"this_property": ["Our DFT code, r²SCAN single point (8 atoms, 144 k-points): 7 s on 4 vCPUs (Intel Xeon Platinum 8488C).", "Our DFT code, HSE06 single point with band energies (8 atoms, 225 k-points, bands at 3 k-points): 48 s on 16 vCPUs (AMD EPYC).", "Our DFT code, r²SCAN single point with band energies (8 atoms, 225 k-points, bands at 4 k-points): 7 s on 4 vCPUs (AMD EPYC).", "Our DFT code, r²SCAN DFPT Γ-point phonons, permittivity and Born charges with their ground state (8 atoms, 225 k-points, further k-points of its own for the field's response): 33 s on 16 vCPUs (AMD EPYC).", "pydefect, finite-size charge corrections, 10 runs: 2 s each on 4 vCPUs, summing to 20 s.", "Its runs, timed or not, include those on the perfect crystal, and any on an element, but not those behind its hull of competing phases."]}}